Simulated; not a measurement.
{"formula": "Mg4MnB10", "space_group": "P6/mmm", "property": "electric field gradients and quadrupole couplings", "method": {"name": "r²SCAN", "program": "dft", "known_error": "In our tests on 74 crystals, none a known magnet or with a U, 83 quadrupole couplings lay typically 10% from the measured ones, but small ones can be far off, and in four salts with nearly degenerate d orbitals Fe's Mössbauer splittings were mostly 1.6 to 3 times too large."}, "notes": ["The gradients are for atoms at rest. Vzz is the tensor's principal value of largest size. A coupling is the size of eQVzz/h, for the isotope's tabulated quadrupole moment Q (Stone, IAEA, INDC(NDS)-0833, 2021). A site's number counts its element's sites in the structure's order.", "The gradients are those of the magnetic state, whose order, uneven filling of the orbitals or slight distortion can give a site a gradient or an asymmetry that the structure's symmetry forbids. Where it makes a site's atoms differ, the largest is given. An NQR line leaves out the hyperfine field of that order, which would split it.", "The remaining notes are on the crystal's structure and ground state.", "r²SCAN can give a metal moments that are too large, or that the real one lacks, and can choose the wrong order."], "caution": "Some of these results are doubtful; see the notes after them.", "values": {"sites": {"Mg1": {"Vzz_1e21_V_per_m2": -0.12, "asymmetry": 0.0, "isotope": "25Mg", "quadrupole_coupling_size_MHz": 0.559, "highest_NQR_line_MHz": 0.168}, "Mg2": {"Vzz_1e21_V_per_m2": -0.35, "asymmetry": 0.0, "isotope": "25Mg", "quadrupole_coupling_size_MHz": 1.66, "highest_NQR_line_MHz": 0.499}, "Mn": {"Vzz_1e21_V_per_m2": 2.25, "asymmetry": 0.0, "isotope": "55Mn", "quadrupole_coupling_size_MHz": 18.0, "highest_NQR_line_MHz": 5.39}, "B1": {"Vzz_1e21_V_per_m2": 1.64, "asymmetry": 0.0, "Vzz_axis": "along c", "isotope": "11B", "quadrupole_coupling_size_MHz": 1.61, "highest_NQR_line_MHz": 0.806}, "B2": {"Vzz_1e21_V_per_m2": 1.31, "asymmetry": 0.0, "Vzz_axis": "along c", "isotope": "11B", "quadrupole_coupling_size_MHz": 1.28, "highest_NQR_line_MHz": 0.641}, "B3": {"Vzz_1e21_V_per_m2": 1.68, "asymmetry": 0.0, "Vzz_axis": "along c", "isotope": "11B", "quadrupole_coupling_size_MHz": 1.65, "highest_NQR_line_MHz": 0.825}}}, "structure": {"cell": {"a": 3.05, "c": 17.184}, "sites": [["Mg", "2e", 0, 0, 0.1941], ["Mg", "2e", 0, 0, 0.3978], ["Mn", "1a", 0, 0, 0], ["B", "2d", "1/3", "2/3", 0.5], ["B", "4h", "1/3", "2/3", 0.0896], ["B", "4h", "1/3", "2/3", 0.2951]], "relaxed_in": "r²SCAN", "starting_structure": "a calculated one, made by putting other elements into a structure from the Materials Project or the Crystallography Open Database and relaxing it with the learned potential PET-OMat"}, "ground_state": {"method": "r²SCAN", "program": "dft", "energy_above_hull_meV_per_atom": 26, "magnetic_order": "antiferromagnetic", "kind_of_order_is_decided_in_this_method": false}, "notes_on_the_results": {"notes": ["By Löwdin's projections, B1's p orbital along the axis of Vzz holds 0.97 electrons, and the two across it 0.97 each on average; B2's p orbital along the axis of Vzz holds 0.93 electrons, and the two across it 0.95 each on average; B3's p orbital along the axis of Vzz holds 0.96 electrons, and the two across it 0.98 each on average. These counts move charge from anions to cations, so they compare only between sites with like neighbours, and to about 0.03 electron. In our tests an imbalance of under 0.2 electron followed the gradient poorly.", "At Mg1, Mg2 and Mn, a coarser mesh of k-points may change the gradient by up to a quarter, or by 0.04 × 10²¹ V/m² where it is small.", "The remaining notes are on the crystal's structure and ground state.", "The magnetic order is undecided, since the lowest states are too close to rank with confidence."]}, "run_times": {"this_property": ["r²SCAN single point with electric field gradients, 2 runs (30 atoms, spin-polarised): 21 s (578 k-points) and 24 s (392 k-points) on 16 vCPUs (AMD EPYC).", "r²SCAN single point (30 atoms, 512 k-points, spin-polarised): 30 s on 16 vCPUs (AMD EPYC).", "Together these used 20 vCPU-minutes."]}}